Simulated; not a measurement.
{"formula": "LiH2F3", "space_group": "Pnma", "property": "spin–orbit splittings at the band edges", "method": {"name": "r²SCAN with spin–orbit coupling", "program": "dft", "known_error": "In our tests on 11 semiconductors with no atom heavier than tellurium, r²SCAN's split-off energies were typically 5% under the measured ones (in Carrier and Wei, arXiv:cond-mat/0403409), while its gaps are usually too narrow, and its spin splittings have had only one test against measurement (Sakano et al., arXiv:1205.3005)."}, "notes": ["The bands, and so the gap, were made self-consistent with spin–orbit coupling, with no atom moved.", "The crystal has an inversion, which with time reversal keeps every level twofold, so no band's spins are split.", "The remaining notes are on the crystal's structure and ground state.", "The gap of a halide in r²SCAN+rVV10 is typically 25 to 35% too narrow, by our tests."], "values": {"r²SCAN_gap_without_the_coupling_eV": 9.1, "r²SCAN_gap_with_the_coupling_eV": 9.09, "valence_top_at": "Γ", "conduction_bottom_at": "Γ", "valence_spin_splitting_meV": 0, "valence_spin_splitting_coefficient_α_eV_Å": 0, "conduction_spin_splitting_meV": 0, "conduction_spin_splitting_coefficient_α_eV_Å": 0}, "structure": {"cell": {"a": 7.19, "b": 2.957, "c": 8.978}, "sites": [["Li", "4c", 0.1288, 0.25, 0.2304], ["H", "4c", 0.0925, 0.25, 0.6137], ["H", "4c", 0.3325, 0.25, 0.459], ["F", "4c", 0.2807, 0.25, 0.6019], ["F", "4c", 0.3704, 0.25, 0.3509], ["F", "4c", 0.4549, 0.25, 0.8685]], "relaxed_in": "r²SCAN+rVV10", "starting_structure": "a guess, made by putting other elements into another crystal's structure, and relaxing or resizing it with learned potentials"}, "ground_state": {"method": "r²SCAN+rVV10", "program": "dft", "energy_above_hull_meV_per_atom": 0, "magnetic_order": "none"}, "notes_on_the_results": {"notes": ["Without the coupling, neither edge is a threefold level that lies clear of the other bands, so no split-off energy is given."]}, "run_times": {"this_property": ["r²SCAN single point, 2 runs (24 atoms): 6 s (60 k-points) and 14 s (216 k-points) on 4 vCPUs (AMD EPYC).", "r²SCAN single point with band energies (24 atoms, 60 k-points, bands at 84 k-points): 6 s on 16 vCPUs (AMD EPYC).", "r²SCAN single point with band energies (24 atoms, 60 k-points, bands at 12 k-points): 9 s on 4 vCPUs (AMD EPYC).", "r²SCAN+SOC single point with band energies (24 atoms, 60 k-points, with a search for the band edges over many further k-points): 8 s on 16 vCPUs (AMD EPYC).", "Together these used 5.7 vCPU-minutes."]}}